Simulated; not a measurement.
{"formula": "YAg2", "space_group": "I4/mmm", "property": "relaxed structure and ground state", "method": {"name": "rev-vdW-DF2", "program": "VASP 6.6.1", "in_general": "The crystal is relaxed with density functional theory in VASP, a plane-wave PAW code, using rev-vdW-DF2, a nonlocal van der Waals functional, with spin. DFT starts from a learned potential's guess (PET-MAD or PET-OMat) where that lies near the starting structure, and from the starting structure too where the guess goes far. A few collinear magnetic orders are tried wherever a moment survives, and the relaxation keeps the starting symmetry unless such an order lowers it. All this is at 0 K, for perfectly ordered crystals, without zero-point energy, spin–orbit coupling or a Hubbard U. VASP gives the energies, forces and stresses, and our own optimiser moves the atoms and the cell, with the stress corrected for the finite cutoff."}, "structure": {"cell": {"a": 3.714, "c": 9.174}, "sites": [["Y", "2a", 0, 0, 0], ["Ag", "4e", 0, 0, 0.3304]], "relaxed_in": "rev-vdW-DF2", "starting_structure": "a calculated one from the Materials Project", "before_relaxation": {"space_group": "I4/mmm", "cell": {"a": 3.72, "c": 9.217}, "sites": [["Y", "2a", 0, 0, 0], ["Ag", "4e", 0, 0, 0.3293]]}}, "values": {"volume_Å3_per_atom": 21.09, "density_g_per_cm3": 7.99, "formation_energy_eV_per_atom": -0.369, "band_gap_eV": 0.0, "magnetic_order": "none"}, "notes_on_the_results": {"notes": ["Relaxed YAg₂: space group I4/mmm, 3 atoms in the primitive cell, 21.09 Å³ per atom, 7.99 g/cm³", "Neighbours: Y has 10 Ag (2 at 3.03 and 8 at 3.05 Å). Ag has 5 Ag (4 at 3.01 and 1 at 3.11 Å) and 5 Y (1 at 3.03 and 4 at 3.05 Å). The shortest Y–Y distance is 3.71 Å.", "Formation energy: −0.369 eV per atom, from hcp Y (space group P6_3/mmc) and fcc Ag (space group Fm-3m).", "Magnetism: no moments. No lower state came from starting with parallel spins.", "Band gap (rev-vdW-DF2): none, so it is a metal. The density of states at the Fermi level, averaged over about 0.1 eV, is 0.41 per eV per atom."]}, "run_times": {"this_calculation": ["VASP, rev-vdW-DF2 single point, 3 runs (3 atoms, light settings): from 19 s (400 k-points) to 47 s (400 k-points, spin-polarised) on 16 vCPUs, summing to 92 s.", "The learned potential PET-OMat, finite-difference Hessian to precondition DFT's relaxation, 2 runs (3 atoms): 9 to 11 s each on 4 vCPUs (AMD EPYC).", "VASP, rev-vdW-DF2 relaxation, 2 runs (3 atoms, 3 steps): 95 s (288 k-points) and 2.6 min (1,600 k-points) on 16 vCPUs (AMD EPYC).", "VASP, rev-vdW-DF2 single point with band energies (3 atoms, 864 k-points, bands at 153 k-points): 42 s on 16 vCPUs (AMD EPYC).", "Together these used 1.7 vCPU-hours."]}}